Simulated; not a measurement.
{"film": "amorphous In–Zn oxide (In:Zn = 1:2)", "defect": "one added H", "method": "Plane-wave PAW DFT in VASP 6.6.1, with the potentials In_d, Ga_d_GW, Zn, O and H, at 450 eV, in a periodic amorphous cell of about 72 metal atoms, made self-consistent at the one k-point (¼, ¼, ¼). Each run begins with a rough one in PBEsol, which in a charged cell gives a BRMIX warning, as it starts from neutral atoms. Every run is a single point at a structure that r²SCAN relaxed in our DFT code, in a cell that a learned potential had quenched. A defect's structure is a minimum from a search about one site. It needn't be the lowest there, nor its charge the stable one. The cell has one defect for about 100 O, and a uniform background cancels any charge. Its O are matched to the perfect film's by the least movement, which also names any vacant site, and a distance from the defect is from the nearest of that site and its H. r²SCAN and LAK are meta-GGAs, and HSE06 is a screened hybrid. A quadrupole coupling, as NMR sees it, is C_Q = eQV_zz/h, where V_zz is the largest principal value in size of the electric field gradient at the nucleus, with the atoms at rest and no spin. η is that tensor's asymmetry, from 0 to 1, and near 1 the sign of C_Q means little. Q is 2.85783 for ²H, −25.58 for ¹⁷O, 772 for ¹¹⁵In, 107 for ⁷¹Ga and 122 for ⁶⁷Zn, in mb (Pyykkö, Mol. Phys. 116, 1328, 2018), the last good to 8%. The cores are frozen, so their polarisation is left out. The atoms described are any H, any hydroxyl's O, the nearest metal to any H on metal and, where electrons are trapped, the nearby metal or pair of metals whose spheres gain most s electrons in r²SCAN. Beside an H, those must also match the metals that hold the electrons in our DFT code. If that leaves no O or no metal, the most changed one is added, which is that within 4 Å whose 1s level the defect moves most, up or down. In, Ga and Zn count as bonded to O within 2.65, 2.35 and 2.5 Å, and to H within 2.45, 2.2 and 2.25, and H to O within 1.3.", "film's_making": "The film is modelled by 7 cubic, periodic and stoichiometric cells of 156 atoms, with no surface and no hydrogen of their own. A learned potential cooled each from a melt, at 10 K/ps from 1,900 to 700 K, at no pressure. 1 more of this film's cells was dropped for beginning to crystallise. r²SCAN relaxed the cells to zero pressure, though a cube keeps a shear stress of about 1 GPa, and aged them: it put a vacancy (neutral, and +2) or a proton at each O, or a hydride beside each metal atom, relaxed, undid that and relaxed again, and kept any form that was over 0.04 eV lower with no O–O or metal–metal bond. A wider search can still find lower ones. A sputtered or ALD film isn't made so, and its structure may differ.", "known_errors": "Against PySCF's r²SCAN with all electrons in 11 small molecules, the gradients at In, Ga and Zn were on average 10 to 12% too small with the usual potentials, and 2 to 4% with semicore ones, which free the next s and p shells. With either they were about 4% too small at O, and 3% too large at H. In four cells of amorphous InGaZnO₄, semicore potentials raised In's by 10%, Ga's by 9% and Zn's by 4%. No value here is corrected for that. In five defects' cells with the usual potentials, a cutoff of 600 eV or four k-points moved an element's in r²SCAN by under 1% on average. No larger cell was tried, and no second code has repeated a film.", "lab_check": "Against seven measured couplings of Zn, Ga and O in crystalline oxides and hydroxides, r²SCAN's median miss was 20%, which misses our bar of 15%, LAK's 20% and HSE06's 18%. r²SCAN's were 20 to 26% too small at three Ga, 43% at the one Zn, and up to 17% too large at three O. With semicore potentials, which we tried afterwards, its median miss was 18%. We found none at In or H, or in a film.", "series": "Quadrupole couplings: added H atoms in amorphous In–Zn oxide (In:Zn = 1:2)", "cell": {"name": "cell 5, site 127", "atoms_with_no_defect": "In24 Zn48 O84", "side_Å": 12.48, "film's_density_g/cm³": 6.17}, "charge": "−1", "hydrogen_is": "H on metal", "atoms_within_4_Å_of_the_defect_or_described_below,_by_their_numbers_in_this_cell,_xyz_in_Å": "H 156: 0.00 0.00 0.00; Zn 28: 1.40 1.14 -0.50; In 21: -0.65 -1.16 -1.38; Zn 63: -1.13 1.26 0.92; O 102: 0.27 2.48 0.31; O 130: 1.70 -1.13 -1.66; O 116: -1.80 -2.04 0.28; O 119: -2.48 1.08 -0.60; O 127: 2.74 0.37 0.68; O 146: -0.45 0.30 -2.92; O 125: -2.20 0.09 2.04; O 106: 0.31 -0.99 2.95; Zn 34: 2.05 -0.12 2.41; Zn 60: -1.29 -1.96 2.20; Zn 67: 3.15 -1.24 -0.39; Zn 65: -1.90 1.53 -2.41; Zn 44: -3.42 -0.65 0.12; O 94: 2.03 1.99 -2.18; O 103: -0.26 -3.03 -2.18; In 7: 1.64 0.27 -3.39; O 128: -1.13 2.62 2.60; Zn 58: -0.46 3.75 -1.01", "about_this_form": ["This form came from a search for H on metal, which usually isn't the lowest at this charge: in r²SCAN a hydroxyl beside a metal–metal bond is often lower.", "The film doesn't go back once this defect is undone, so its changes include a lasting rearrangement."], "nuclei": [{"nucleus": "²H of atom 156", "is": "an H on metal", "neighbours_(and_how_many_O_each_metal_has)": "Zn at 1.87 Å (3 O), In at 1.92 Å (5 O), Zn at 1.93 Å (4 O); nearest O at 2.52 and 2.63 Å", "C_Q_MHz": {"r²SCAN": 0.031, "LAK": 0.033, "HSE06": 0.032}, "η": {"r²SCAN": 0.92, "LAK": 0.92, "HSE06": 0.95}}, {"nucleus": "¹⁷O of atom 102", "is": "the most changed O within 4 Å", "neighbours_(and_how_many_O_each_metal_has)": "Zn at 1.93 Å (3 O), Zn at 1.96 Å (4 O), Zn at 1.98 Å (4 O), In at 2.25 Å (6 O)", "from_the_defect_Å": 2.52, "in_the_perfect_film": "Zn at 1.90 Å (4 O), Zn at 1.92 Å (4 O), Zn at 2.03 Å (4 O), In at 2.35 Å (6 O)", "moved_from_there_Å": 0.28, "in_the_perfect_film_in_r²SCAN": {"C_Q_MHz": -1.28, "η": 0.67}, "C_Q_MHz": {"r²SCAN": -1.51, "LAK": -1.49, "HSE06": -1.55}, "η": {"r²SCAN": 0.29, "LAK": 0.26, "HSE06": 0.34}}, {"nucleus": "⁶⁷Zn of atom 28", "is": "the nearest metal to an H on metal", "neighbours": "O at 1.93, 1.95 and 1.98 Å; H at 1.87 Å; nearest metal Zn at 2.91 Å", "from_the_defect_Å": 1.87, "in_the_perfect_film": "O at 1.90, 1.97, 1.99 and 2.05 Å; nearest metal Zn at 2.84 Å", "moved_from_there_Å": 0.19, "in_the_perfect_film_in_r²SCAN": {"C_Q_MHz": 26.2, "η": 0.42}, "C_Q_MHz": {"r²SCAN": 25.2, "LAK": 25.6, "HSE06": 25.3}, "η": {"r²SCAN": 0.36, "LAK": 0.35, "HSE06": 0.37}}], "other_atoms_within_4_Å": {"columns": "the atom (and its neighbours), its distance from the defect in Å, C_Q in MHz in the perfect film in r²SCAN, the same here in r²SCAN, LAK and HSE06, and η here in r²SCAN", "rows": ["In 21 (5 O and 1 H, was 5 O) 1.92 -276 283 280 297 0.42", "Zn 63 (4 O and 1 H, was 4 O) 1.93 42.1 30.9 31.3 31.1 0.91", "O 130 (In3Zn, was In2Zn2) 2.63 -1.57 2.07 1.97 2.11 0.69", "O 116 (InZn3) 2.73 -3.78 3.90 3.77 3.99 0.46", "O 119 (Zn4) 2.78 2.16 2.48 2.40 2.51 0.66", "O 127 (Zn4) 2.85 -2.38 -1.69 -1.68 -1.72 0.55", "O 146 (In3Zn) 2.97 -3.75 3.51 3.25 3.75 0.75", "O 125 (InZn4) 3.00 -1.37 -1.53 -1.43 -1.73 0.79", "O 106 (InZn3) 3.13 3.23 -2.75 -2.55 -2.86 0.91", "Zn 34 (4 O) 3.17 19.5 19.1 19.5 19.6 0.68", "Zn 60 (5 O) 3.22 14.2 17.1 17.5 17.5 0.42", "Zn 67 (4 O) 3.41 16.7 15.9 16.2 -16.2 0.98", "Zn 65 (4 O) 3.43 13.3 -10.3 -10.6 -10.8 0.98", "Zn 44 (5 O) 3.49 19.0 24.2 24.9 24.4 0.20", "O 94 (In3Zn) 3.58 -1.92 -2.43 -2.30 -2.53 0.21", "O 103 (In3) 3.74 4.25 4.25 3.90 4.53 0.54", "In 7 (6 O) 3.78 -171 -159 -158 -166 0.22", "O 128 (In3Zn) 3.86 1.23 1.34 1.29 1.38 0.44", "Zn 58 (4 O) 3.91 20.9 23.9 24.4 24.0 0.57"]}, "run_times": ["r²SCAN ground state, with core levels and field gradients, in VASP, 2 runs (156 to 157 atoms): 518 to 573 s each on 16 vCPUs (AMD EPYC).", "LAK ground state, with core levels and field gradients, in VASP (157 atoms): 825 s on 16 vCPUs (AMD EPYC).", "HSE06 ground state, with core levels and field gradients, in VASP (157 atoms): 2,626 s on 16 vCPUs (AMD EPYC)."]}